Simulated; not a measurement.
{"formula": "Mn2Ge", "space_group": "P6_3/mmc", "property": "a calculation that gave no result", "of": {"calculation": "a search for hops in a learned potential", "settings": {"ion": "Mn", "by": "interstitial"}}, "method": {"name": "a search for hops in a learned potential, for the crystal as relaxed in r²SCAN", "program": "UPET 0.3.1, and the DFT code"}, "notes": ["The remaining notes are on the crystal's structure and ground state.", "A real form can lie above another if it is made at high pressure or temperature. DFT can also misrank two forms, as r²SCAN puts rutile above anatase, and hcp Co above bcc.", "A non-collinear magnetic order, of which none was calculated, may be lower.", "r²SCAN can give a metal moments that are too large, or that the real one lacks, and can choose the wrong order.", "r²SCAN's large moments on Mn made several metals' volumes over 5% too large in our tests."], "caution": "The crystal's structure or ground state is in some doubt; see the notes after the results.", "structure": {"cell": {"a": 4.326, "c": 5.338}, "sites": [["Mn", "2a", 0, 0, 0], ["Mn", "2c", "1/3", "2/3", 0.25], ["Ge", "2d", "1/3", "2/3", 0.75]], "relaxed_in": "r²SCAN", "starting_structure": "a calculated one from the Materials Project"}, "ground_state": {"method": "r²SCAN", "program": "dft", "energy_above_hull_meV_per_atom": 29, "magnetic_order": "antiferromagnetic"}, "notes_on_the_results": {"notes": ["No barrier is given for interstitial Mn, since the search in the learned potential failed to reach the saddle of a hop that may decide the barrier. So DFT had no sound path to calculate. The search ran in the learned potential PET-OMat, in a supercell of 72 atoms that repeats every 10.2 Å, with the crystal's lattice held. The interstitial and its saddles were then relaxed again in a cell of 288 atoms (16.0 Å), whose energies are given. The interstitial can rest in several forms. Form A is spread out, with 3 Mn atoms off their sites in place of 2, whose sites span 2.83 Å. Form B, which is 0.18 eV higher, is a pair of Mn atoms 2.19 Å apart that share one Mn1 site. Energies are counted from the interstitial's lowest form. The interstitial's lowest hops are one from form A to form B, in which 2 atoms move, but not in step, by 1.32 and 1.19 Å, with its saddle at 0.22 eV; one from form B to form B, in which the interstitial only turns in place, 2 atoms moving by 1.15 and 1.15 Å, at 0.35 eV in the smaller cell; one from form A to form A, in which 6 atoms move, but not in step, by 1.74, 1.72, 1.32, 1.32, 1.25 and 1.25 Å, at 0.53 eV (0.68 in the smaller cell); one from form B to form B, in which 4 atoms move together, by 1.82, 1.82, 1.10 and 1.09 Å, at 0.54 eV; one from form B to form B, in which 4 atoms move together, by 2.64, 1.82, 1.09 and 1.09 Å, at 0.54 eV (0.69 in the smaller cell). A saddle that is given only for the smaller cell couldn't be followed into the larger. Of 40 candidate hops, 13 were followed to a saddle, and 4 of those proved to be several hops in a row. As the potential relaxes them, without DFT, the hops that it followed to a saddle cross the crystal in all three directions at 0.53 eV, which is at best an upper limit. That figure doesn't count as a value. Halfway along, and roughly relaxed by the potential in the smaller cell, one hop whose saddle wasn't reached lies at 0.39 eV. The search broke down there, so that is no result. Every barrier, place, length and energy here, but the perfect crystal's, comes from structures that the learned potential relaxed and DFT didn't. Fixed settings of the search for hops, unless a run says otherwise: BFGS relaxes the defect's forms to 0.015 eV/Å or for 150 steps, whichever comes first. Each hop is first relaxed halfway along, in up to 5 of the roomiest ways past the atoms in between. Only hops that may bear on a barrier, and a few more, get a band, by one of those ways. Another way gets one only if its middle lies below that band's top, so a lower way can be missed. A band starts with 5 to 9 images between its ends, and has springs of 1 eV/Å² and the improved tangent. FIRE moves it to 0.3 eV/Å or for 25 steps, and then, with its top image climbing and looser limits for the others, to 0.04 eV/Å or for 80 steps. A band that passes a resting place is split there. A top image that hasn't settled is then moved on its own, by BFGS. A hop is given up if its ends relax to other places, if over 0.12 eV/Å is left on its top image, or if an atom jumps over 2.2 Å between images. In a larger cell BFGS relaxes each form and saddle to 0.01 eV/Å or for 110 steps, with a saddle kept from moving along its band. Any band still running 120 minutes into the search is stopped, and so is any relaxation at 180 minutes. Within one search, any second potential only recalculates the energies, with no atom moved, and its figures aren't given here.", "The remaining notes are on the crystal's structure and ground state.", "Another structure of this formula, one built by analogy with a form of Ni₂Ge, in space group Pnma, lies 15 meV per atom below the crystal.", "In its magnetic order, a distortion strains the crystal by up to 0.6% and shifts atoms by up to 0.03 Å, which is averaged out in the structure that is given."]}, "run_times": {"this_calculation": ["The learned potential PET-OMat, relaxations and nudged elastic bands for an interstitial's hops, then single points of the smaller cell in MACE-MPA-0 (73 atoms, at least 13 paths, minima and saddles relaxed again with 289 atoms): 32 min on 16 vCPUs (AMD EPYC)."]}}